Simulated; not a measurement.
{"material": "amorphous Zn₆₄Sn₂₉Ga₇ oxide", "family": "amorphous oxide semiconductors", "design": {"base": "Zn", "second": "Sn", "second_percent": 29, "third": "Ga", "third_percent": 7, "fourth": null, "fourth_percent": 0}, "nominal_atomic_percent": {"Ga": 3.01, "O": 56.99, "Sn": 12.47, "Zn": 27.53}, "method": "One cell of this glass, which learned potentials quenched from the melt and DFT then relaxed. One cell's values scatter about the glass's. Springs kept the hot anions from pairing. So fast a quench leaves more disorder than a real glass has, and the composition may really crystallise or unmix. VASP then calculated the cells in r²SCAN+rVV10 at one k-point, without spin. A learned potential proposes how the ions follow a strain or a field, and directions in which it slides are pinned. That can leave one cell's modulus a fifth too high. The moduli are Voigt's averages, an upper bound. Neighbours are counted within 1.32 times the cation's usual distance to its three nearest anions, and their means are over the cations. The mean bond length averages each kind of bond's median. The formation energy is from the elements' crystals and molecules, with no correction. The electrons' responses are plain r²SCAN's. The spectrum is of independent electrons on a finer mesh, with the empty bands raised by HSE06's shift. Tauc's line is fitted where α is 30,000 to 200,000 per cm, and no gap is given where it ends well below the cells' lowest transitions. The index is at 633 nm, from ε∞ in a finite field, with that spectrum's dispersion.", "check_against_measurements": {"summary": "Against measurements on dense films and bulk glasses of oxides and oxynitrides, this method's mean error, and its root-mean-square error in a change, were: density 1% low and 5% (45 cases); Young's modulus 18% low and 21% (29 cases); index 1% high and 3% (34 cases); dielectric constant κ 3% low and 37% (76 cases); Tauc gap 13% low and 23% (31 cases, and 1 with no value). Over amorphous materials of all sorts, they were 1% high and 2% for 50 bond lengths, and 1% high and 13% for 53 coordination numbers. No formation energy or thermal conductivity was compared.", "properties": {"density": {"bar": "met", "least_change_taken_as_resolved": "12%"}, "Young's modulus": {"bar": "missed, with an error in a change of 21% (23% among films), against a bar of 11% and 64% for predicting no change", "least_change_taken_as_resolved": "26%"}, "refractive index": {"bar": "missed, with an error in a change of 4.1% among films, against a bar of 3.5% and 19% for predicting no change", "least_change_taken_as_resolved": "7%"}, "dielectric constant κ": {"bar": "missed, with an error in a change of 37% (45% among films), against a bar of 15% and 90% for predicting no change", "least_change_taken_as_resolved": "57%"}, "mean bond length": {"bar": "missed, with an error in a change of 2.7% among films, against a bar of 2% and 22% for predicting no change", "least_change_taken_as_resolved": "4%"}, "mean coordination number": {"bar": "missed, with an error in a change of 13% (15% among films), against a bar of 10% and 69% for predicting no change", "least_change_taken_as_resolved": "17%"}}}, "atoms_in_the_cell": {"Ga": 2, "O": 57, "Sn": 13, "Zn": 28}, "density_g_per_cm3": 5.902, "youngs_modulus_gpa": 102.129, "mean_coordination": 4.721, "mean_bond_length_angstrom": 2.011, "formation_energy_ev_per_atom": -1.665, "bulk_modulus_gpa": 95.959, "shear_modulus_gpa": 38.609, "failures": [], "structure_from_the_learned_potential": {"cubic_cell_side_angstrom": 10.78, "positions_angstrom": {"Ga": [[5.426, 1.626, 10.451], [5.068, 9.004, 3.801]], "O": [[1.61, 10.483, 7.016], [7.6, 4.846, 4.129], [0.401, 1.72, 4.622], [7.841, 4.405, 0.74], [10.144, 5.578, 7.918], [0.769, 2.982, 1.466], [7.234, 4.477, 7.141], [3.989, 1.292, 7.348], [9.746, 7.514, 3.396], [2.921, 1.52, 1.297], [8.962, 1.88, 7.09], [0.402, 10.737, 1.14], [5.572, 5.949, 1.605], [2.668, 5.111, 0.759], [5.631, 2.748, 2.763], [7.992, 1.649, 4.471], [3.558, 7.227, 3.405], [4.201, 7.916, 0.088], [8.661, 10.724, 10.079], [2.702, 3.965, 3.494], [3.762, 8.88, 7.997], [9.05, 9.162, 7.786], [4.343, 0.215, 9.906], [6.534, 10.508, 6.845], [7.957, 6.739, 9.285], [5.966, 0.547, 1.11], [1.735, 9.508, 9.572], [9.647, 4.064, 5.524], [8.432, 10.399, 2.685], [7.853, 7.976, 0.817], [10.282, 8.17, 9.974], [1.487, 3.804, 6.784], [6.28, 7.015, 6.962], [1.495, 9.234, 4.536], [4.804, 5.094, 4.828], [4.467, 9.314, 5.579], [6.722, 2.116, 9.246], [1.968, 6.162, 8.948], [3.484, 1.326, 4.608], [0.785, 7.88, 6.858], [10.443, 4.67, 2.767], [10.25, 5.391, 0.274], [9.011, 6.938, 5.752], [5.772, 0.062, 3.901], [8.728, 2.009, 1.894], [5.837, 2.578, 5.901], [0.846, 6.045, 4.914], [9.634, 10.062, 5.286], [1.551, 7.594, 1.462], [3.055, 6.471, 6.336], [6.477, 7.912, 3.6], [6.342, 8.873, 9.408], [4.696, 3.326, 0.051], [4.275, 4.312, 8.097], [3.903, 9.633, 2.443], [10.119, 2.328, 10.187], [2.028, 1.778, 9.188]], "Sn": [[7.798, 3.258, 5.593], [2.875, 5.722, 4.454], [10.497, 8.328, 5.149], [1.17, 5.814, 7.03], [5.704, 8.822, 7.518], [5.086, 0.653, 5.747], [8.233, 6.188, 7.426], [9.623, 3.548, 0.976], [1.177, 1.523, 0.193], [7.017, 1.206, 2.727], [9.488, 5.608, 4.228], [2.916, 0.029, 8.537], [8.357, 8.817, 9.669]], "Zn": [[8.114, 8.505, 2.752], [4.907, 5.632, 6.75], [4.558, 3.196, 4.33], [10.682, 2.675, 6.425], [3.451, 4.751, 9.805], [2.874, 7.827, 9.456], [0.889, 5.781, 1.526], [6.052, 4.079, 1.3], [3.674, 6.639, 1.485], [6.119, 6.004, 3.552], [2.894, 2.903, 7.665], [8.425, 6.159, 0.352], [4.655, 9.792, 0.571], [0.716, 8.985, 0.45], [0.212, 9.263, 8.199], [1.733, 0.43, 5.202], [0.877, 3.141, 3.434], [0.049, 6.369, 9.558], [9.255, 0.28, 1.036], [9.64, 0.681, 3.962], [6.058, 7.394, 0.259], [2.217, 8.676, 2.871], [3.213, 3.407, 1.517], [5.888, 3.196, 7.983], [8.531, 10.738, 6.729], [2.639, 8.649, 6.246], [3.904, 0.798, 2.741], [8.611, 1.663, 9.086]]}}, "structure_relaxed_by_dft": {"cubic_cell_side_angstrom": 10.758, "positions_angstrom": {"Ga": [[5.404, 1.624, 10.418], [5.039, 8.962, 3.788]], "O": [[1.565, 10.475, 7.005], [7.587, 4.815, 4.102], [0.403, 1.71, 4.613], [7.829, 4.39, 0.749], [10.114, 5.581, 7.91], [0.783, 2.965, 1.472], [7.227, 4.492, 7.118], [3.963, 1.279, 7.312], [9.733, 7.49, 3.372], [2.942, 1.512, 1.273], [8.947, 1.868, 7.07], [0.415, 10.715, 1.189], [5.556, 5.931, 1.602], [2.662, 5.11, 0.768], [5.601, 2.726, 2.753], [7.973, 1.638, 4.465], [3.562, 7.243, 3.411], [4.189, 7.876, 0.071], [8.698, 10.689, 10.022], [2.696, 3.972, 3.488], [3.731, 8.866, 7.985], [8.97, 9.071, 7.755], [4.332, 0.209, 9.863], [6.517, 10.5, 6.837], [7.889, 6.708, 9.296], [5.971, 0.54, 1.094], [1.705, 9.512, 9.565], [9.637, 4.046, 5.51], [8.42, 10.378, 2.665], [7.828, 7.961, 0.825], [10.248, 8.147, 9.95], [1.491, 3.798, 6.766], [6.27, 7.031, 6.953], [1.489, 9.217, 4.526], [4.798, 5.089, 4.819], [4.443, 9.304, 5.569], [6.717, 2.103, 9.217], [1.966, 6.139, 8.928], [3.476, 1.331, 4.583], [0.777, 7.867, 6.847], [10.428, 4.649, 2.762], [10.233, 5.377, 0.286], [8.992, 6.917, 5.729], [5.763, 0.051, 3.886], [8.711, 2.007, 1.891], [5.829, 2.579, 5.901], [0.842, 6.043, 4.899], [9.595, 10.024, 5.274], [1.547, 7.582, 1.461], [3.047, 6.464, 6.331], [6.474, 7.886, 3.61], [6.307, 8.871, 9.409], [4.683, 3.332, 0.037], [4.278, 4.321, 8.083], [3.901, 9.61, 2.409], [10.109, 2.307, 10.174], [2.03, 1.795, 9.168]], "Sn": [[7.787, 3.249, 5.586], [2.876, 5.728, 4.446], [10.476, 8.302, 5.129], [1.16, 5.8, 7.013], [5.675, 8.829, 7.517], [5.078, 0.659, 5.724], [8.213, 6.213, 7.423], [9.616, 3.537, 0.98], [1.193, 1.503, 0.2], [7.007, 1.198, 2.72], [9.469, 5.586, 4.215], [2.886, 0.037, 8.511], [8.321, 8.787, 9.663]], "Zn": [[8.099, 8.488, 2.754], [4.912, 5.637, 6.735], [4.532, 3.194, 4.325], [10.673, 2.654, 6.411], [3.454, 4.75, 9.795], [2.84, 7.817, 9.444], [0.896, 5.77, 1.547], [6.042, 4.063, 1.302], [3.659, 6.644, 1.495], [6.118, 5.984, 3.539], [2.909, 2.908, 7.65], [8.419, 6.149, 0.385], [4.662, 9.75, 0.54], [0.684, 8.969, 0.457], [0.18, 9.238, 8.182], [1.742, 0.431, 5.187], [0.889, 3.131, 3.439], [0.067, 6.348, 9.553], [9.24, 0.288, 1.017], [9.627, 0.67, 3.952], [6.046, 7.335, 0.22], [2.206, 8.693, 2.852], [3.206, 3.403, 1.517], [5.894, 3.214, 7.969], [8.503, 10.698, 6.717], [2.626, 8.623, 6.231], [3.934, 0.8, 2.716], [8.605, 1.664, 9.056]]}}, "run_times": ["melt and quench on the learned potential PET-MAD-S 1.6 (with VASP's single points, to correct its pressure), 6 runs (100 to 102 atoms): 2,238 to 4,026 s each on 16 vCPUs (AMD EPYC, Intel Xeon).", "r²SCAN+rVV10 relaxation in VASP, 6 runs (100 to 102 atoms): 757 to 2,686 s each on 16 vCPUs (AMD EPYC).", "r²SCAN response to a field in VASP, 4 runs (100 to 102 atoms): 2,974 to 3,796 s each on 16 vCPUs (AMD EPYC).", "r²SCAN+rVV10 force constants in VASP, 4 runs (100 to 102 atoms): 1,782 to 2,143 s each on 16 vCPUs (AMD EPYC).", "r²SCAN+rVV10 elastic constants in VASP, 6 runs (100 to 102 atoms): 2,156 to 11,303 s each on 16 vCPUs (AMD EPYC, Intel Xeon).", "HSE06 levels in VASP, 4 runs (100 to 102 atoms): 225 to 498 s each on 16 vCPUs (AMD EPYC, Intel Xeon).", "r²SCAN optical spectrum in VASP, 4 runs (100 to 102 atoms): 2,106 to 2,851 s each on 16 vCPUs (AMD EPYC)."]}